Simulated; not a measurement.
{"formula": "RbInTe2", "space_group": "I4/mcm", "property": "relaxed structure and formation energy", "method": {"name": "r²SCAN+rVV10", "program": "dft", "known_error": "On compounds with a large volume per atom in our tests, it missed measured formation enthalpies by 0.06 eV per atom and volumes by 1.7% on average. Its competing phases and elements may have used one too. Put on one zero, their energies agreed within 0.13 meV per atom in nine of ten, but about one magnetic run in fifty ended in another state."}, "notes": ["A learned potential took the relaxation's first steps, and DFT finished it. No distortion of lower symmetry was looked for, except any that an order of spins or orbitals brings, so the crystal may be unstable against one.", "The values with spin–orbit coupling rest on a further run, with no atom moved. All the others leave it out.", "The hull is built from a list of measured and predicted phases of these elements, in the same method. Most of those were relaxed by a learned potential and then loosely by DFT, which in a few left the potential's cell as it was.", "The formation energy is relative to bcc Rb, fcc In and trigonal Te.", "The gap in r²SCAN+rVV10 is typically 20 to 30% too narrow, by our tests.", "With spin–orbit coupling a gap in r²SCAN+rVV10 is usually too narrow, so it needn't be nearer the real one than the gap without."], "structure": {"cell": {"a": 8.817, "c": 7.39}, "sites": [["Rb", "4a", 0, 0, 0.25], ["In", "4b", 0, 0.5, 0.25], ["Te", "8h", 0.1717, 0.6717, 0]], "relaxed_in": "r²SCAN+rVV10", "before_relaxation": {"source": "a calculated one from the Materials Project", "space_group": "I4/mcm", "cell": {"a": 8.983, "c": 7.446}, "sites": [["Rb", "4a", 0, 0, 0.25], ["In", "4b", 0, 0.5, 0.25], ["Te", "8h", 0.1684, 0.6684, 0]]}}, "values": {"formation_energy_eV_per_atom": -0.896, "energy_above_hull_meV_per_atom": 0, "cohesive_energy_eV_per_atom": 3.02, "band_gap_eV": 1.41, "gap_is_direct": false, "least_direct_gap_eV": 1.69, "density_g_per_cm3": 5.27, "volume_Å3_per_atom": 35.91, "magnetic_order": "none", "formation_energy_with_spin_orbit_eV_per_atom": -0.892, "band_gap_with_spin_orbit_eV": 1.19, "least_direct_gap_with_spin_orbit_eV": 1.68, "dimensions_of_bonding": 3, "is_polar": false, "nearest_neighbours_Å": {"In–Te": 2.83, "Rb–Rb": 3.69}, "neighbours": {"Rb": "2 Rb at 3.69 Å and 8 Te at 3.75 Å [RbTe₈ square antiprism]", "In": "4 Te at 2.83 Å [InTe₄ tetrahedron, angles 98 to 115°]", "Te": "2 In at 2.83 Å (82° apart) and 4 Rb at 3.75 Å"}, "shortest_distances_of_other_pairs_Å": {"In–In": 3.69}, "lowest_mixture_of_other_formulas": [{"formula": "Rb4In2Te5", "space_group": "P-1", "share_of_atoms": 0.688, "formation_energy_eV_per_atom": -0.992, "structure_is_by_analogy": true}, {"formula": "In2Te3", "space_group": "Cc", "share_of_atoms": 0.312, "formation_energy_eV_per_atom": -0.42, "structure_is_from": "our own calculations"}], "energy_above_that_mixture_meV_per_atom": -83}, "notes_on_the_results": {"notes": ["Through its 4 Te, In shares edges with 2 In. That count leaves out Rb.", "Learned potentials relaxed some other structures of this formula and put them higher, and DFT didn't calculate them. The nearest is in space group I-42d, and is estimated to lie about 80 meV per atom higher.", "The relaxed crystal is itself among the listed phases, one from the Materials Project, and the Materials Project or the COD lists a sample in its space group.", "No moments survive from a start with parallel spins.", "The band gap is indirect, from a point near k = (0.2, 0.2, 0) to the zone-boundary point k = (1, 0, 0). The least direct gap lies at the zone-boundary point k = (1, 0, 0). Here k is in the reciprocal axes of the conventional cell."]}, "run_times": {"relaxation_and_ground_state": ["r²SCAN+rVV10 single point, 2 runs (8 atoms): 9 s (3×3×3 k-mesh) and 18 s (32 k-points, spin-polarised) on 4 vCPUs (Intel Xeon).", "r²SCAN+rVV10 relaxation, 2 runs (8 atoms): 13 s (32 k-points, 6 steps) and 25 s (5×5×5 k-mesh, 4 steps) on 4 vCPUs (Intel Xeon).", "r²SCAN+rVV10 single point with band energies, 2 runs (8 atoms, 32 k-points): 7 s (bands at 12 k-points) and 10 s (bands at 38 k-points) on 4 vCPUs (Intel Xeon 6975P-C).", "r²SCAN+rVV10+SOC single point with band energies (8 atoms, 3×3×3 k-mesh, bands at 9 k-points): 12 s on 4 vCPUs (AMD EPYC 9R45).", "r²SCAN+rVV10+SOC single point with band energies (8 atoms, 3×3×3 k-mesh, with a search for the band edges over many further k-points): 3 s on one H100 GPU.", "Together these used 6.3 vCPU-minutes and 3 s of an H100."]}}